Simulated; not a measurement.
{"formula": "SrCaAuSn", "space_group": "F-43m", "property": "Mössbauer parameters", "of": {"nucleus": "119Sn"}, "method": {"name": "r²SCAN", "program": "dft", "known_error": "In our tests its isomer shifts missed 27 measured ones by 0.12 mm/s on average, and its splittings were typically a quarter off, and too large for tin(II)."}, "notes": ["The parameters are for atoms at rest. Velocities are for the γ ray of 23.87 keV.", "The isomer shift is against CaSnO₃ or SnO₂, from the density at the nucleus by a straight line that is fitted to the measured shifts of 27 sites. How well it ranks similar crystals hasn't been tested.", "The values leave out spin–orbit coupling."], "values": {"sites": {"Sn": {"isomer_shift_mm_per_s": 2.13, "quadrupole_splitting_mm_per_s": 0}}}, "structure": {"cell": {"a": 7.671}, "sites": [["Sr", "4a", 0, 0, 0], ["Ca", "4b", 0.5, 0.5, 0.5], ["Au", "4c", 0.25, 0.25, 0.25], ["Sn", "4d", 0.75, 0.75, 0.75]], "relaxed_in": "r²SCAN", "starting_structure": "a calculated one from the Alexandria database"}, "ground_state": {"method": "r²SCAN", "program": "dft", "energy_above_hull_meV_per_atom": 107, "magnetic_order": "none"}, "notes_on_the_results": {"notes": ["By Löwdin's projections, Sn's valence shell holds 1.42 s and 3.24 p electrons. These counts move charge from anions to cations, so they compare only between sites with like neighbours, and to about 0.03 electron. In a few test crystals an s electron was worth about +3.6 mm/s of shift, and a p electron −0.4."]}, "run_times": {"this_property": ["r²SCAN single point with electric field gradients, 2 runs (4 atoms): 11 s (15×15×15 k-mesh) and 23 s (21×21×21 k-mesh) on 4 vCPUs (AMD EPYC).", "r²SCAN single point (4 atoms, 12×12×12 k-mesh): 9 s on 4 vCPUs (AMD EPYC).", "Together these used 2.9 vCPU-minutes."]}}